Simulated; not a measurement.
{"formula": "CsNa8B21O36", "space_group": "I-4", "property": "point defect", "of": {"defect": "Cs vacancy"}, "method": {"name": "DD-RSH-CAM supercell at one k-point, with the atoms held where r²SCAN left them after a search in PBEsol, and corrected for its size", "program": "VASP 6.6.1, with our DFT code for the band gap and the permittivities, and pydefect 0.10.1 for the correction"}, "notes": ["Charges from +1 to −1 were calculated, in a supercell of 132 atoms whose images lie 11.1 Å apart. There, at one mean-value k-point, away from Γ, VASP relaxed five defect structures with PBEsol, and then, with r²SCAN, the best at each charge that the defect held. A relaxation stops, often at its first step in the second functional, once it is predicted to gain under 4 meV more in the first or 8 meV in the second, and that gain is counted. One that runs out of steps may have up to 50 meV left. The size correction (after Kumagai and Oba) uses a static permittivity of 7.7 to 8.4 by axis.", "In our tests on nine oxides of Zn, Cd or main-group metals, DD-RSH-CAM's gap was always wider than the measured one, by 0.7 eV on average. So this gap may be too wide, and levels may lie nearer one edge or both than is given.", "The remaining notes are on the crystal's structure and ground state.", "The gap in r²SCAN is typically 20 to 30% too narrow, by our tests."], "caution": "Some of these results are doubtful; see the notes after them.", "structure": {"cell": {"a": 15.045, "c": 6.599}, "sites": [["Cs", "2a", 0, 0, 0], ["Na", "8g", 0.1025, 0.3925, 0.9528], ["Na", "8g", 0.1734, 0.2119, 0.262], ["B", "2c", 0, 0.5, 0.25], ["B", "8g", 0.0177, 0.7851, 0.4811], ["B", "8g", 0.0463, 0.7374, 0.8413], ["B", "8g", 0.0878, 0.6135, 0.0722], ["B", "8g", 0.1044, 0.2131, 0.7226], ["B", "8g", 0.1182, 0.7688, 0.1728], ["O", "8g", 0.0258, 0.4225, 0.3735], ["O", "8g", 0.0414, 0.8021, 0.2892], ["O", "8g", 0.0501, 0.2436, 0.8709], ["O", "8g", 0.0559, 0.6407, 0.8878], ["O", "8g", 0.0708, 0.1952, 0.5305], ["O", "8g", 0.0722, 0.7503, 0.626], ["O", "8g", 0.1034, 0.7909, 0.9629], ["O", "8g", 0.1286, 0.6708, 0.2031], ["O", "8g", 0.193, 0.2024, 0.7541]], "relaxed_in": "r²SCAN", "starting_structure": "a calculated one from the Open Quantum Materials Database"}, "values": {"host_band_gap_eV": 9.65, "stable_charges": [0, -1], "further_charges_may_be_stable": true, "transition_levels": [{"charges": "0/-1", "above_valence_band_eV": 3.35, "below_conduction_band_eV": 6.3}]}, "ground_state": {"method": "r²SCAN", "program": "our DFT code", "energy_above_hull_meV_per_atom": 0, "magnetic_order": "none"}, "notes_on_the_results": {"notes": ["VASP then ran DD-RSH-CAM on three of the defect's structures and on the perfect cell, with the atoms held. Those are the states that were stable in r²SCAN or might become so, and the hybrid hasn't tested any other charge. The valence-band top is the perfect cell's highest level, moved by r²SCAN's step from its k-point to the true top, and the gap of 9.6 eV is DD-RSH-CAM's by our DFT code. DD-RSH-CAM's share of exact exchange falls from 100% at short range to 43% at long range, which is the inverse of the crystal's electronic permittivity, and is half way between at 0.3 Å.", "As the Fermi level rises through the gap, the defect's charge goes from 0 to −1. (0/−1) lies 3.35 eV above the valence-band top and 6.30 eV below the conduction-band bottom. No positive state was found to be stable in the gap (but no starting structure put a second hole into the first one's distortion).", "Counting from the valence-band top, the study from r²SCAN's energies, in HSE06's gap of 6.6 eV, has (0/−1) at 2.12 eV. That puts (0/−1) 4.43 eV below HSE06's conduction-band bottom. That study's energy at a charge of 0 isn't plain r²SCAN's, whose self-interaction tends to spread a carrier. The trapped hole's energy is taken from its orbital, as calculated in the same structure without that carrier.", "At a charge of −1, its 12 nearest O (at first 3.52 to 3.84 Å away) move about 0.05 Å outwards, and its 12 nearest B (at first 4.01 to 4.15 Å away) move by under 0.05 Å on average. At a charge of 0, with one unpaired electron and 86% of the atoms' spin on one O, its 12 nearest O (at first 3.52 to 3.84 Å away) move about 0.05 Å outwards, and its 12 nearest B (at first 4.01 to 4.15 Å away) move about 0.05 Å outwards.", "At a charge of 0, DD-RSH-CAM leaves a force of 0.8 eV/Å, net of any in the perfect cell, on an atom, so that state might gain up to some tenths of an eV by relaxing. With self-interaction taken out, the study in r²SCAN traps a hole 2.12 eV from the valence-band top, at a charge of 0. Methods can differ by half an eV or more on such a carrier, even on one structure."], "on_the_method": {"known_error": "This sort of defect wasn't checked systematically, but donors' levels deeper than 0.1 eV were 0.4 eV from measured ones on average, and anion vacancies' 0.2 eV."}}, "run_times": {"this_property": ["Our DFT code, r²SCAN DFPT permittivity and Born charges with their ground state (66 atoms, 24 k-points, further k-points of its own for the field's response): 57 s on 16 vCPUs (Intel Xeon).", "Our DFT code, RPA@r²SCAN dielectric matrix at one q-point with its ground state (66 atoms, 3 k-points, 3,115 empty bands, 100 eV screening cutoff): 12 min on 16 vCPUs (Intel Xeon).", "Our DFT code, DD-RSH-CAM single point (66 atoms, 3×3×3 k-mesh): 7.4 min on 32 vCPUs (Intel Xeon).", "Our DFT code, r²SCAN single point (66 atoms, 24 k-points): 8 s on 16 vCPUs (AMD EPYC).", "Our DFT code, HSE06 single point (66 atoms, 3×3×3 k-mesh): 4.5 min on 32 vCPUs (Intel Xeon).", "Our DFT code, r²SCAN single point with band energies (66 atoms, 24 k-points, bands at 4 k-points): 14 s on 16 vCPUs (AMD EPYC).", "Our DFT code, r²SCAN DFPT Γ-point phonons, permittivity and Born charges with their ground state (66 atoms, 24 k-points): 1.9 h on 16 vCPUs (AMD EPYC).", "pydefect, finite-size charge corrections, 15 runs: 2 to 5 s each on 4 vCPUs, summing to 42 s.", "Its runs, timed or not, include those on the perfect crystal, and the semilocal search for the defect's structures."]}}